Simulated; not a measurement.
{"formula": "PaP2S6", "space_group": "P4_2/m", "property": "relaxed structure and formation energy", "method": {"name": "r²SCAN+rVV10", "program": "dft", "known_error": "On compounds of Pa to Cm in our tests, with or without rVV10, it missed over 50 measured formation enthalpies by 0.07 to 0.08 eV per atom and 147 volumes by 2.2% on average. Its competing phases and elements may have used any of our builds. Put on one zero, their energies agreed within 0.13 meV per atom in nine of ten, but about one magnetic run in fifty ended in another state."}, "notes": ["A learned potential took the relaxation's first steps, and DFT finished it. No distortion of lower symmetry was looked for, except any that an order of spins or orbitals brings, so the crystal may be unstable against one.", "The values with spin–orbit coupling rest on a further run, with no atom moved and the spins started along c. All the others leave it out. With Pa to Cm we haven't tested the coupling's effect on the formation energy against measurement, and it can differ much between functionals and between programs.", "The hull is built from a list of measured and predicted phases of these elements, in the same method. Most of those were relaxed by a learned potential and then loosely by DFT, which in a few left the potential's cell as it was.", "In our tests the cohesive energies of Th to Cm missed by up to 1 eV per atom.", "A label such as S1 counts that element's sites, in the structure's order.", "Our list of phases has no other structure of this formula, so none was compared.", "Few compounds of Pa have been made, so a missing competing phase is likelier than usual.", "A partly filled 5f shell has several states in r²SCAN, and a calculation can end in one that is up to 0.1 eV per atom above the lowest, with another gap and another ranking of the magnetic orders.", "The moments on protactinium are the spins alone, without the orbital moment, which opposes the spin and is usually as large or larger. The real moments on protactinium, and their order, may be quite different, or they may vanish.", "Protactinium has no stable isotope, so this crystal is radioactive.", "With spin–orbit coupling a gap in r²SCAN+rVV10 is usually too narrow, so it needn't be nearer the real one than the gap without.", "r²SCAN+rVV10 can choose the wrong magnetic order, or give one to a crystal that really has none."], "caution": "Some of these results are doubtful; see the notes after them.", "values": {"formation_energy_eV_per_atom": -0.848, "energy_above_hull_meV_per_atom": 0, "cohesive_energy_eV_per_atom": 4.45, "band_gap_eV": 0.58, "gap_is_direct": false, "least_direct_gap_eV": 0.6, "density_g_per_cm3": 3.49, "volume_Å3_per_atom": 25.66, "magnetic_order": "ferromagnetic", "kind_of_order_is_decided_in_this_method": false, "net_moment_μB_per_formula_unit": 1.0, "formation_energy_with_spin_orbit_eV_per_atom": -0.846, "band_gap_with_spin_orbit_eV": 0.43, "dimensions_of_bonding": 3, "is_polar": false, "nearest_neighbours_Å": {"P–S": 2.01, "Pa–S": 2.78}, "neighbours": {"Pa": "8 S (4 at 2.78 and 4 at 2.99 Å) [PaS₈ triangular dodecahedron]", "P": "3 S (2 at 2.01 and 1 at 2.05 Å) and 1 P at 2.24 Å", "S1": "1 P at 2.05 Å and 2 Pa at 2.99 Å", "S2": "1 P at 2.01 Å and 1 Pa at 2.78 Å"}, "lowest_mixture_of_other_formulas": [{"formula": "PaP2S7", "space_group": "Fddd", "share_of_atoms": 0.667, "formation_energy_eV_per_atom": -0.78, "structure_is_by_analogy": true}, {"formula": "PS", "space_group": "P2_1/c", "share_of_atoms": 0.178, "formation_energy_eV_per_atom": -0.182, "structure_is_by_analogy": true}, {"formula": "Pa2S5", "space_group": "C2/c", "share_of_atoms": 0.156, "formation_energy_eV_per_atom": -1.776, "structure_is_from": "Alexandria"}], "energy_above_that_mixture_meV_per_atom": -19}, "structure": {"cell": {"a": 6.866, "c": 9.795}, "sites": [["Pa", "2e", 0, 0, 0.25], ["P", "4j", 0.0623, 0.3489, 0], ["S", "4j", 0.1788, 0.8267, 0], ["S", "8k", 0.2193, 0.3225, 0.1723]], "relaxed_in": "r²SCAN+rVV10", "before_relaxation": {"source": "a guess, made by putting other elements into another crystal's structure, and relaxing or resizing it with learned potentials", "space_group": "P4_2/m", "cell": {"a": 7, "c": 9.789}, "sites": [["Pa", "2e", 0, 0, 0.25], ["P", "4j", 0.06, 0.3494, 0], ["S", "4j", 0.1749, 0.8241, 0], ["S", "8k", 0.2122, 0.3199, 0.1722]]}}, "notes_on_the_results": {"notes": ["The lowest orders that were compared lie within 1 meV per magnetic atom of each other, so in this method the crystal would order only below about 10 K, if at all, unless other pairs of spins couple more strongly.", "Through its 8 S, Pa shares edges with 2 Pa and 4 P. Through its 3 S, P shares edges with 2 Pa.", "The formation energy is relative to tetragonal Pa, black P (measured enthalpies usually start from red P or else from white P, which lies higher) and orthorhombic S₈.", "The PS in the mixture lies 24 meV per atom below a measured form, which is in space group C2/c (COD 2106562).", "The relaxed crystal is itself among the listed phases, one built by analogy with a form of UP₂S₆.", "The magnetic order is undecided, since the lowest states are too close to rank with confidence.", "The gap depends on the order: in r²SCAN+rVV10 and on the same k-points, another state, with opposed spins and no net moment, has a gap that is 0.06 eV wider.", "The band gap is indirect, from Γ to Z. Both edges of the gap belong to the majority spin. The least direct gap within one spin lies at Γ. r²SCAN puts the filled 5f levels of protactinium too high and the empty ones too low, so the real gap may be much wider than r²SCAN's.", "Spin–orbit coupling changes the gap by at most a third, and on average narrows the direct gaps by under a third of the least one, so the bands are taken not to be inverted by it."]}, "run_times": {"relaxation_and_ground_state": ["The learned potential PET-MAD, first guess at the structure, which DFT may not use (18 atoms): 9 s on 4 vCPUs (AMD EPYC).", "r²SCAN+rVV10 single point, 14 runs (spin-polarised): from 8 s (18 atoms, 36 k-points, light settings) to 53 s (36 atoms, 50 k-points) on 16 vCPUs, summing to 5.0 min.", "r²SCAN+rVV10 single point, 2 runs (18 atoms, light settings): 17 s (36 k-points) and 34 s (32 k-points, spin-polarised) on 4 vCPUs (Intel Xeon).", "r²SCAN+rVV10 relaxation (18 atoms, 36 k-points, spin-polarised, 7 steps): 26 s on 16 vCPUs (Intel Xeon).", "r²SCAN+rVV10 single point (36 atoms, 16 k-points, spin-polarised, light settings): 37 s on 16 vCPUs (Intel Xeon).", "r²SCAN+rVV10 single point with band energies, 3 runs (18 atoms, spin-polarised): from 7 s (36 k-points, bands at 13 k-points) to 45 s (100 k-points, bands at 48 k-points) on 16 vCPUs, summing to 66 s.", "r²SCAN+rVV10+SOC single point with band energies, 2 runs (18 atoms, 36 k-points): 32 s (bands at 13 k-points) and 34 s (with a search for the band edges over many further k-points) on 16 vCPUs (Intel Xeon).", "Together these used 2.3 vCPU-hours."]}}